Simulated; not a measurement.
{"series": "on bare Mo(110): M(NMe₂)₄ dissociates at its bond to NMe₂", "what_changes": "the central atom M", "about": "These values are gathered from the members' own records, and the series may have further members that aren't given here. A pair of members is compared in the methods that have both. The methods disagree on it if two put it in opposite orders, each by more than any stated margin, and it's otherwise too close to tell if one is within that margin. Signs are counted likewise. A percentage is null where the mean size is within the margin. Agreement between methods doesn't show that they're right.", "quantities": [{"quantity": "the adsorption energy, in eV", "methods_and_checks": ["Plane-wave PAW DFT on slabs in the DFT code, with no zero-point terms. A learned potential proposed the structures, r²SCAN+rVV10 converged them, and any other method is a single point on those. This sort of step missed our check against measurements. Against 10 barriers from the gas to the dissociation of H₂, CH₄ and NH₃ on elemental metals, derived from experiments, r²SCAN+rVV10 was off by 0.34 eV on average (55% of their mean size), and too low in 9. Of 24 differences over 0.3 eV between those cases, r²SCAN+rVV10 had the right sign in 24, and was off by 0.26 eV (35%) on average. Most of the references are for a rigid face, where ours relaxes. That of H₂ on Ru is on the way in from the gas, where ours is a later saddle. No precursor was checked. RPBE has no dispersion term, so can put a state that dispersion binds, as it does a large adsorbed molecule, far too high. The methods' agreement is therefore also counted without it."], "members": [{"member": "Hf", "note": "Its own record lists a doubt. Its path starts with one bond already parted, for which no saddle was located.", "r²SCAN+rVV10": -3.72, "rev-vdW-DF2": -3.24, "RPBE": -0.08}, {"member": "Ti", "r²SCAN+rVV10": -3.53, "rev-vdW-DF2": -3.1, "RPBE": 0.04}], "agreement": {"margin": 0.03, "all methods but RPBE": {"on_each_member's_sign": {"agree": 2, "disagree": 0}, "on_each_pair's_order": {"agree": 1, "disagree": 0}}, "all methods": {"on_each_member's_sign": {"agree": 1, "disagree": 1}, "on_each_pair's_order": {"agree": 1, "disagree": 0}}, "rev-vdW-DF2 against r²SCAN+rVV10": {"on_each_member's_sign": {"agree": 2, "disagree": 0}, "on_each_pair's_order": {"agree": 1, "disagree": 0}, "mean_difference": 0.455, "mean_absolute_difference_as_percent_of_the_mean_size": 12.6, "mean_absolute_difference_in_changes_between_members_as_percent_of_their_mean_size": 26.3}, "RPBE against r²SCAN+rVV10": {"on_each_member's_sign": {"agree": 1, "disagree": 1}, "on_each_pair's_order": {"agree": 1, "disagree": 0}, "mean_difference": 3.6, "mean_absolute_difference_as_percent_of_the_mean_size": 99.4, "mean_absolute_difference_in_changes_between_members_as_percent_of_their_mean_size": 36.8}}}, {"quantity": "the reaction energy, in eV", "methods_and_checks": ["Plane-wave PAW DFT on slabs in the DFT code, with no zero-point terms. A learned potential proposed the structures, r²SCAN+rVV10 converged them, and any other method is a single point on those. This sort of step missed our check against measurements. Against 10 barriers from the gas to the dissociation of H₂, CH₄ and NH₃ on elemental metals, derived from experiments, r²SCAN+rVV10 was off by 0.34 eV on average (55% of their mean size), and too low in 9. Of 24 differences over 0.3 eV between those cases, r²SCAN+rVV10 had the right sign in 24, and was off by 0.26 eV (35%) on average. Most of the references are for a rigid face, where ours relaxes. That of H₂ on Ru is on the way in from the gas, where ours is a later saddle. No precursor was checked. RPBE has no dispersion term, so can put a state that dispersion binds, as it does a large adsorbed molecule, far too high. The methods' agreement is therefore also counted without it."], "members": [{"member": "Hf", "note": "Its own record lists a doubt.", "r²SCAN+rVV10": -3.84, "rev-vdW-DF2": -3.37, "RPBE": -0.17}, {"member": "Ti", "r²SCAN+rVV10": -3.91, "rev-vdW-DF2": -3.49, "RPBE": -0.47}], "agreement": {"margin": 0.03, "all methods but RPBE": {"on_each_member's_sign": {"agree": 2, "disagree": 0}, "on_each_pair's_order": {"agree": 1, "disagree": 0}}, "all methods": {"on_each_member's_sign": {"agree": 2, "disagree": 0}, "on_each_pair's_order": {"agree": 1, "disagree": 0}}, "rev-vdW-DF2 against r²SCAN+rVV10": {"on_each_member's_sign": {"agree": 2, "disagree": 0}, "on_each_pair's_order": {"agree": 1, "disagree": 0}, "mean_difference": 0.445, "mean_absolute_difference_as_percent_of_the_mean_size": 11.5, "mean_absolute_difference_in_changes_between_members_as_percent_of_their_mean_size": 71.4}, "RPBE against r²SCAN+rVV10": {"on_each_member's_sign": {"agree": 2, "disagree": 0}, "on_each_pair's_order": {"agree": 1, "disagree": 0}, "mean_difference": 3.56, "mean_absolute_difference_as_percent_of_the_mean_size": 91.7, "mean_absolute_difference_in_changes_between_members_as_percent_of_their_mean_size": 328.6}}}]}